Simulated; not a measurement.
{"formula": "Rb2YNpSe4", "space_group": "P2/m", "property": "magnetic ground state among collinear orders", "method": {"name": "r²SCAN+rVV10", "program": "dft", "known_error": "On compounds of Ce, Yb and the actinides in our tests, it told rightly whether a magnet has a net moment or is an antiferromagnet in 29 of 41, and gave moments to 30 of 43 that have no magnetic order."}, "notes": ["The moments are spins alone, and a site's is that within a sphere whose radius is about 0.4 of its atom's shortest bond.", "The values with spin–orbit coupling rest on a further run, with no atom moved and the spins started along c. All the others leave it out. A small change in an actinide's spin doesn't show that the coupling matters little.", "A partly filled 5f shell has several states in r²SCAN, and a calculation can end in one that is up to 0.1 eV per atom above the lowest, with another gap and another ranking of the magnetic orders.", "The moments on neptunium are the spins alone, without the orbital moment, which opposes the spin and is usually as large or larger. The real moments on neptunium, and their order, may be quite different, or they may vanish.", "r²SCAN puts the filled 5f levels of neptunium too high and the empty ones too low, so the real gap may be much wider than r²SCAN's.", "With spin–orbit coupling a gap in r²SCAN+rVV10 is usually too narrow, so it needn't be nearer the real one than the gap without."], "caution": "Some of these results are doubtful; see the notes after them.", "structure": {"cell": {"a": 7.388, "b": 4.264, "c": 8.277, "beta": 107.35}, "sites": [["Rb", "1a", 0, 0, 0], ["Rb", "1e", 0.5, 0.5, 0], ["Y", "1f", 0, 0.5, 0.5], ["Np", "1g", 0.5, 0, 0.5], ["Se", "2m", 0.2272, 0, 0.6989], ["Se", "2n", 0.2605, 0.5, 0.2992]], "relaxed_in": "r²SCAN+rVV10", "starting_structure": "a calculated one from the Alexandria database"}, "values": {"magnetic_order": "ferromagnetic", "kind_of_order_is_decided_in_this_method": false, "net_moment_μB_per_formula_unit": 4.0, "magnetisation_T": 0.19, "site_moments_μB": {"Np": 3.74}, "with_spin_orbit": {"sizes_of_spin_moments_μB": {"Np": 3.6}, "net_spin_moment_μB_per_formula_unit": 3.88}, "without_it_on_the_same_k_points": {"sizes_of_spin_moments_μB": {"Np": 3.74}, "net_spin_moment_μB_per_formula_unit": 4.0}, "list_of_orders": [{"order": "spins opposed in none of the Np–Np pairs at 4.26 Å, none at 7.39 Å and all at 8.28 Å", "energy_meV_per_magnetic_atom": -0.9}, {"order": "spins opposed in half of the Np–Np pairs at 4.26 Å, half at 7.39 Å and none at 8.28 Å", "energy_meV_per_magnetic_atom": -0.6}, {"order": "parallel spins", "energy_meV_per_magnetic_atom": 0}, {"order": "spins opposed in none of the Np–Np pairs at 4.26 Å, all at 7.39 Å and none at 8.28 Å", "energy_meV_per_magnetic_atom": 1.0}, {"order": "spins opposed in all of the Np–Np pairs at 4.26 Å, none at 7.39 Å and all at 8.28 Å", "energy_meV_per_magnetic_atom": 2.8}]}, "ground_state": {"method": "r²SCAN+rVV10", "program": "dft", "energy_above_hull_meV_per_atom": 3}, "notes_on_the_results": {"notes": ["By their coarse meshes of k-points, the list's energies can be several meV off.", "The magnetic order is undecided, since the lowest states are too close to rank with confidence. One of them has opposed spins and no net moment, and the values are for another.", "No state is clearly lower than this one, of those found from ten collinear starts. The list's distances and energies, per Np, are from rougher runs with fewer k-points, on the structure relaxed from parallel spins. With the full k-points, and relaxed only where that promised a gain, the best other state (spins opposed in half of the pairs at 4.26 Å, half at 7.39 Å and none at 8.28 Å) lies 0.1 meV per Np lower. That is so slight that parallel spins are shown by convention. The gap depends on the order: in r²SCAN+rVV10 and on the same k-points, another state, with opposed spins and no net moment, has a gap that is 0.36 eV wider. In the rougher runs, an opposed order at +2.8 meV per Np has a gap in r²SCAN+rVV10 that is 0.46 eV wider than parallel spins'. The list leaves out further states, from +1.9 up.", "A run with spin–orbit coupling can settle in several states, so it was started both afresh and from the saved density of a run without the coupling. The start from the density gives the values with the coupling, since it ended 173 meV per Np atom below the fresh start, which had a gap of 0.16 eV. These starts can't rule out a still lower state. Each run that read the density was on the DFT code, and its time includes a repeat of the run that saved it."]}}